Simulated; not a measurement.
{"material": "amorphous B₅₃Si₄₇ oxynitride with 50% N", "nominal_atomic_percent": {"B": 22.19, "N": 29.06, "O": 29.06, "Si": 19.68}, "how_its_cells_were_made": "The learned potential PET-MAD-S 1.6 cooled 6 melts of about 100 atoms (starting temperature 3800 to 4300 K) at 110 to 120 K/ps, with its pressure corrected to DFT's, to 45% of their starting temperature, and then to 300 K in a few ps. VASP, in r²SCAN+rVV10 without spin, then relaxed each glass's atoms and volume at 0 K. Springs kept the hot anions from pairing. So fast a quench leaves more disorder than a real glass has, and the composition may really crystallise or unmix.", "caution": "Some of these results are doubtful; see the notes after them.", "cell": "Number 1 of 6. One cell's values scatter about the glass's.", "atoms_in_the_cell": {"B": 22, "N": 28, "O": 29, "Si": 19}, "structure": {"method": "A learned potential's quench, last relaxed in r²SCAN+rVV10 by our DFT code.", "cubic_cell_side_angstrom": 10.167, "positions_angstrom": {"B": [[4.28, 9.17, 3.2], [6.39, 6.71, 4.68], [0.15, 2.95, 2.2], [8.03, 0.54, 5.12], [9.64, 2.75, 7.77], [5.56, 4.22, 9.95], [0.58, 4.2, 4.3], [5.92, 0.87, 2.9], [9.26, 4.65, 6.18], [6.15, 3.24, 2.26], [3.71, 5.56, 8.46], [4.88, 0.36, 5.09], [7.63, 7.61, 1.29], [3.49, 4.57, 0.65], [3.39, 8.3, 1.17], [2.14, 6.54, 0.64], [6.75, 1.55, 0.55], [4.3, 1.52, 9.63], [5.69, 9.06, 1.22], [8.91, 2.86, 4.17], [8.53, 9.31, 7.12], [6.22, 9.96, 7.06]], "N": [[6.02, 9.46, 8.39], [3.65, 5.05, 3.64], [7.01, 8.8, 0.67], [1.01, 3.85, 2.96], [5.55, 1.59, 9.93], [3.7, 9.9, 4.44], [5.69, 1.18, 4.31], [7.52, 10.1, 6.42], [5.65, 6.58, 3.37], [3.28, 5.91, 1.24], [6.49, 1.85, 2.0], [0.5, 2.35, 0.92], [9.42, 4.06, 4.74], [4.6, 8.55, 0.43], [8.08, 1.98, 4.98], [8.02, 1.05, 10.14], [5.39, 9.73, 2.5], [2.65, 5.32, 7.47], [3.49, 8.13, 2.65], [4.21, 4.59, 9.52], [6.13, 3.68, 3.68], [3.1, 3.38, 1.39], [2.08, 7.99, 0.66], [0.03, 3.87, 7.13], [6.7, 4.35, 9.05], [0.27, 1.73, 8.43], [3.86, 7.07, 8.35], [2.91, 1.48, 9.49]], "O": [[7.53, 7.32, 5.08], [8.16, 7.79, 2.51], [8.93, 5.92, 8.83], [5.99, 2.97, 6.5], [0.12, 9.36, 2.25], [9.43, 8.6, 6.41], [1.19, 5.76, 10.16], [5.76, 5.76, 5.54], [10.02, 7.69, 4.18], [1.38, 0.23, 4.63], [9.76, 6.02, 6.14], [8.51, 9.92, 4.12], [5.03, 0.01, 6.37], [3.02, 2.4, 3.97], [9.73, 7.75, 0.23], [6.38, 6.97, 8.78], [5.8, 4.07, 1.2], [7.51, 6.33, 0.8], [9.21, 2.49, 2.86], [0.99, 7.38, 8.15], [1.63, 4.46, 5.17], [2.26, 0.1, 7.13], [0.55, 10.12, 10.07], [2.4, 7.94, 6.02], [2.45, 0.81, 2.03], [8.28, 2.54, 7.88], [7.89, 4.7, 6.58], [2.44, 2.66, 7.07], [8.61, 9.19, 8.47]], "Si": [[4.02, 6.49, 2.72], [9.77, 1.29, 9.98], [1.92, 1.45, 8.01], [7.15, 3.65, 7.52], [7.41, 5.89, 9.4], [1.68, 4.08, 6.76], [6.48, 2.56, 4.98], [0.1, 6.67, 9.3], [2.34, 9.52, 5.69], [5.16, 8.03, 8.98], [5.26, 5.05, 4.15], [2.21, 2.01, 0.85], [9.21, 8.74, 3.26], [2.53, 0.9, 3.65], [2.4, 7.04, 7.41], [9.14, 7.3, 5.49], [2.7, 3.76, 3.05], [7.41, 9.7, 9.44], [0.62, 8.82, 0.81]]}}, "density": {"method": "The volume that VASP's r²SCAN+rVV10 gave after the learned potential's quench.", "known_error": "It was 4% from the measured density (root mean square) in 45 oxide glasses and dense films.", "g_per_cm3": 2.57}, "thermal_conductivity": {"method": "Calculated by the harmonic theory of Allen and Feldman, in r²SCAN+rVV10 without spin, by our plane-wave PAW DFT code. That relaxed the cell's atoms again at its volume, to 0.003 eV/Å, and found its force constants by perturbation theory, at 500 eV and Γ. They were interpolated to 4×4×4 wavevectors, with the long-ranged forces of the Born charges. A mode's diffusivity sums its couplings to the others by the heat flux, and we gave that sum's delta function a Gaussian's standard deviation of 2.1 meV, which is four spacings of the lower half of the modes. The modes have Bose–Einstein statistics, and the structure is frozen at every temperature. Anharmonicity, the long free paths of sound waves, any electrons' heat and a film's interfaces are left out.", "known_error": "It usually reads low, and it failed its check on films. For about 55 bulk oxide glasses at room temperature, it gave a median 0.8 of the measured value, and 0.65 to 1.1 for eight in ten. About a quarter of those were measured as diffusivities, which we multiplied by our own heat capacities. For 19 oxide and nitride films the median was 0.8 too, but that range was 0.5 to 1.6, and it predicted the changes between one laboratory's films no better than assuming none. In–Zn and In–Ga–Zn oxides read 0.45 to 0.75, and no oxide of Hf or Zr could be checked. Other temperatures are nearly unchecked, and the cold values can be much lower still, as Si₃N₄'s was at 100 K.", "cautions": ["Some of these results are doubtful; see the notes after them."], "at_300_k_w_per_m_k": 1.08, "along_x_y_and_z_at_300_k_w_per_m_k": [0.998, 1.01, 1.24], "by_temperature_w_per_m_k": {"100 K": 0.418, "150 K": 0.647, "200 K": 0.827, "250 K": 0.969, "300 K": 1.08, "400 K": 1.25, "500 K": 1.35, "600 K": 1.43}, "notes_on_the_results": {"cautions": ["In this cell, halving or doubling the Gaussian changes the value at 100 K by 11%."]}}, "dielectric_response": {"method": "Perturbation theory in r²SCAN+rVV10 by our DFT code, on a shifted 2×2×2 mesh, with the ions' part from the harmonic modes at Γ. One soft mode can dominate that part in a cell.", "known_error": "These weren't themselves checked against measurements. In 356 oxide cells both constants were a median 2% above those of a method in VASP, whose static constant erred by about 25% against measured oxides. That one was 1.6 to 1.8 times too high for five of nine films with much La or Zr, and only 0.4 to 0.6 of the four highest measured constants, those of Nb₂O₅, SrTa₂O₆, LaLuO₃ and a bismuth borate.", "electronic_dielectric_constant": 3.12, "static_dielectric_constant": 5.57, "mean_born_charges_e": {"B": 2.1, "N": -2.07, "O": -1.76, "Si": 3.32}}, "notes_on_the_results": {"caution": ["In this cell, as last relaxed in r²SCAN+rVV10 by our DFT code, boron has only two neighbours within 2 Å at 1 of 22 sites. The learned potential's fast quench often leaves such atoms, which a real glass needn't have. In r²SCAN+rVV10, cells with them typically have a harmonic mode at 1,800 to 2,100 cm⁻¹, which cells without them lack."]}, "run_times": ["r²SCAN+rVV10 relaxation, perturbation theory with a field and Allen–Feldman sums in our DFT code (98 atoms): 319 s on 16 vCPUs (AMD EPYC)."]}